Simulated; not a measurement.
{"formula": "Li2Co(SO4)2", "space_group": "P2_1/c", "property": "Bader charges", "method": {"name": "r²SCAN+U (U = 2.3 eV on Co), with Bader's analysis of the density", "program": "our DFT code", "known_error": "In our tests on over 100 crystals, our DFT code's and VASP's mean charges of an element differed by 0.01 e in the median, and by about 0.3 e at most, in perchlorates, where our DFT code's match a calculation with all the electrons."}, "notes": ["A Bader charge is not an oxidation state: in a salt it's usually smaller, and in an alloy it also counts how the atoms share the space.", "Our own script averages the atoms' charges, and gives any maximum of the density on a bond between two like atoms of a non-metal or metalloid to those atoms.", "The remaining notes are on the crystal's structure and ground state.", "In our tests on oxides, the gap in r²SCAN with a U missed measured ones by 0.5 eV on average, and was about as often too wide as too narrow.", "r²SCAN+U can choose the wrong magnetic order, or give one to a crystal that really has none."], "structure": {"cell": {"a": 4.969, "b": 8.075, "c": 8.767, "beta": 121.43}, "sites": [["Li", "4e", 0.0057, 0.1342, 0.6008], ["Co", "2a", 0, 0, 0], ["S", "4e", 0.3377, 0.6966, 0.3022], ["O", "4e", 0.184, 0.5809, 0.1523], ["O", "4e", 0.2035, 0.6339, 0.7463], ["O", "4e", 0.2866, 0.6486, 0.4484], ["O", "4e", 0.318, 0.1997, 0.1267]], "relaxed_in": "r²SCAN+U (U = 2.3 eV on Co)", "starting_structure": "a calculated one from the Materials Project"}, "values": {"mean_charges_e": {"Li": 0.91, "Co": 1.53, "S": 4.11, "O": -1.45}, "mean_basin_volumes_Å3": {"Li": 3.0, "Co": 9.5, "S": 3.4, "O": 15.5}}, "ground_state": {"method": "r²SCAN+U", "program": "our DFT code", "energy_above_hull_meV_per_atom": 0, "magnetic_order": "antiferromagnetic"}, "notes_on_the_results": {"notes": ["The basins leave out 2% of the cell, where the density is under 0.001 electrons per bohr³."]}, "run_times": {"this_property": ["Our DFT code, r²SCAN+U single point with Bader charges (26 atoms, 144 k-points, spin-polarised): 93 s on 16 vCPUs (AMD EPYC)."]}}